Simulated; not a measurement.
{"formula": "La3Ag", "space_group": "P4/mmm", "property": "magnetic moments under pressure", "method": {"name": "r²SCAN, from cells of slightly less and more volume with the shape and atoms relaxed, at 0 K", "program": "dft", "known_error": "In our tests of r²SCAN on three strongly magnetic metals, the net moment's fall with pressure was within 12% of the measured one in two of them, but three times too small in YFe₂, and in 29 crystals whose d ln m/d ln V was 1 or more, another meta-GGA found no magnetic order in half, and typically differed by a factor of two in the rest."}, "caution": "The crystal's structure or ground state is in some doubt; see the notes after the results.", "values": {"log_moment_slope_with_log_volume": 6.79, "hydrostatic_bulk_modulus_GPa": 28.1}, "structure": {"cell": {"a": 3.822, "c": 8.832}, "sites": [["La", "1a", 0, 0, 0], ["La", "2h", 0.5, 0.5, 0.2871], ["Ag", "1b", 0, 0, 0.5]], "relaxed_in": "r²SCAN", "starting_structure": "a calculated one from the Alexandria database"}, "ground_state": {"method": "r²SCAN", "program": "dft", "energy_above_hull_meV_per_atom": 20, "magnetic_order": "ferromagnetic", "kind_of_order_is_decided_in_this_method": false}, "notes_on_the_results": {"notes": ["With 2% less and more volume (steps of 0.02 in ln V), and the shape and atoms relaxed, in the same magnetic order, the pressure changes by +0.58 and −0.55 GPa, which is a bulk modulus of 28.1 GPa. Each 1% of volume changes a by 0.24% and c by 0.53%.", "The integral of the spin density's size, which is 0.23 μB per atom, changes by −14.21% when squeezed and by +12.94% when stretched, so d ln m/d ln V is 6.79. The net moment changes by −0.121 and +0.109 μB per formula unit.", "The remaining notes are on the crystal's structure and ground state.", "The magnetic order is undecided, since the lowest states are too close to rank with confidence. DFT often gives a metal weak moments that the real one lacks, so this one's may not be real."]}, "run_times": {"this_property": ["r²SCAN relaxation in a fixed cell, 7 runs (4 atoms, 1,620 k-points, spin-polarised): from 18 s (1 step) to 56 s (3 steps) on 16 vCPUs, summing to 3.5 min."]}}